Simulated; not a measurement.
{"formula": "Cs3Pu2Br7", "space_group": "Cmmm", "property": "relaxed structure and formation energy", "method": {"name": "r²SCAN+rVV10", "program": "dft", "known_error": "On compounds of Pa to Cm in our tests, with or without rVV10, it missed over 50 measured formation enthalpies by 0.07 to 0.08 eV per atom and 147 volumes by 2.2% on average."}, "notes": ["A learned potential took the relaxation's first steps, and DFT finished it. No distortion of lower symmetry was looked for, except any that an order of spins or orbitals brings, so the crystal may be unstable against one.", "The values with spin–orbit coupling rest on a further run, with no atom moved and the spins started along c. All the others leave it out. With Pa to Cm we haven't tested the coupling's effect on the formation energy against measurement, and it can differ much between functionals and between programs.", "The hull is built from a list of measured and predicted phases of these elements, in the same method. Most of those were relaxed by a learned potential and then loosely by DFT, which in a few left the potential's cell as it was.", "In our tests the cohesive energies of Th to Cm missed by up to 1 eV per atom.", "The density takes Pu's mass number as 244.", "A label such as Cs1 counts that element's sites, in the structure's order.", "The formation energy is relative to bcc Cs, distorted δ-Pu (not its usual form, antiferromagnetic in r²SCAN+rVV10, unlike the real metal) and solid Br₂.", "Our list of phases has no other structure of this formula, so none was compared.", "A partly filled 5f shell has several states in r²SCAN, and a calculation can end in one that is up to 0.1 eV per atom above the lowest, with another gap and another ranking of the magnetic orders. In our tests, r²SCAN's volumes for metals with moments on plutonium ran from 6% too small to 10% too large. In our tests, r²SCAN put plutonium's dihalides, Pu₂Cl₅ and Pu₂Br₅ 50 to 150 meV per atom below mixtures of the metal and the trihalide. That is doubtful, since a study of the phase diagram of Pu and PuCl₃ found no lower chloride (Los Alamos report LADC-5728).", "The moments on plutonium are the spins alone, without the orbital moment, which opposes the spin and is usually as large or larger. The real moments on plutonium, and their order, may be quite different, and in many such metals they vanish. With five 5f electrons plutonium's real moment is about 1 μB at most, and with six it is zero, so a larger spin here doesn't mean a larger real moment.", "Plutonium has no stable isotope, so this crystal is radioactive.", "Without a U, r²SCAN+rVV10 can turn an insulating oxide or halide with moments into a metal.", "r²SCAN+rVV10 can give a metal moments that are too large, or that the real one lacks, and can choose the wrong order."], "caution": "Some of these results are doubtful; see the notes after them.", "structure": {"cell": {"a": 5.889, "b": 28.081, "c": 5.759}, "sites": [["Cs", "2a", 0, 0, 0], ["Cs", "4i", 0, 0.1871, 0], ["Pu", "4j", 0, 0.3944, 0.5], ["Br", "2c", 0.5, 0, 0.5], ["Br", "4i", 0, 0.3999, 0], ["Br", "4j", 0, 0.0991, 0.5], ["Br", "4j", 0, 0.291, 0.5]], "relaxed_in": "r²SCAN+rVV10", "before_relaxation": {"source": "a calculated one from the Alexandria database", "space_group": "Cmmm", "cell": {"a": 5.908, "b": 29.466, "c": 5.81}, "sites": [["Cs", "2a", 0, 0, 0], ["Cs", "4i", 0, 0.1828, 0], ["Pu", "4j", 0, 0.3982, 0.5], ["Br", "2c", 0.5, 0, 0.5], ["Br", "4i", 0, 0.4028, 0], ["Br", "4j", 0, 0.0967, 0.5], ["Br", "4j", 0, 0.2989, 0.5]]}}, "values": {"formation_energy_eV_per_atom": -1.889, "energy_above_hull_meV_per_atom": 55, "cohesive_energy_eV_per_atom": 3.57, "band_gap_eV": 0.0, "states_at_fermi_level_per_eV_per_atom": 0.11, "unenhanced_sommerfeld_coefficient_mJ_per_K2_per_mol_of_atoms": 0.26, "density_g_per_cm3": 5.04, "volume_Å3_per_atom": 39.68, "magnetic_order": "ferromagnetic", "kind_of_order_is_decided_in_this_method": false, "net_moment_μB_per_formula_unit": 12.0, "formation_energy_with_spin_orbit_eV_per_atom": -1.838, "band_gap_with_spin_orbit_eV": 0.0, "states_at_fermi_level_with_spin_orbit_per_eV_per_atom": 0.23, "dimensions_of_bonding": 3, "is_polar": false, "nearest_neighbours_Å": {"Pu–Br": 2.88, "Cs–Br": 3.79}, "neighbours": {"Cs1": "12 Br (4 at 4.01, 4 at 4.07 and 4 at 4.12 Å) [CsBr₁₂ cuboctahedron]", "Cs2": "10 Br at 3.79 to 4.16 Å", "Pu": "6 Br at 2.88 to 2.97 Å [PuBr₆ octahedron, angles 86 to 94°]", "Br1, Br2 and Br3": "2 Pu at 2.88 to 2.97 Å (173 to 180° apart) and 4 Cs at 3.79 to 4.12 Å", "Br4": "1 Pu at 2.90 Å and 6 Cs (2 at 4.10 and 4 at 4.16 Å)"}, "lowest_mixture_of_other_formulas": [{"formula": "Cs4Pu6Br19", "space_group": "I23", "share_of_atoms": 0.644, "formation_energy_eV_per_atom": -1.986, "structure_is_from": "Alexandria"}, {"formula": "CsBr", "space_group": "Pm-3m", "share_of_atoms": 0.322, "formation_energy_eV_per_atom": -2.06, "structure_is_from": "the Materials Project"}, {"formula": "Pu", "share_of_atoms": 0.033}], "energy_above_that_mixture_meV_per_atom": 55}, "notes_on_the_results": {"notes": ["The states at the Fermi level are averaged over about 0.1 eV. Its bands overlap so little that this average may be what gives it most of them, so they and the Sommerfeld coefficient are only rough.", "Through its 6 Br, Pu shares corners with 5 Pu (Pu–Br–Pu 173 to 180°). That count leaves out Cs.", "The magnetic order is undecided, since the states that were compared may fill their orbitals differently.", "Any gap is under 0.05 eV, as the valence and conduction bands touch or nearly do. DFT can miss strong correlation in the 5f bands of plutonium, so the real states at the Fermi level may be quite different.", "With spin–orbit coupling it has no gap, as the valence and conduction bands, of both spins together, touch. Without it there is none, as they overlap by at least 0.02 eV."]}, "run_times": {"relaxation_and_ground_state": ["The learned potential PET-OMat, first guess at the structure, which DFT may not use (12 atoms): 8 s on 4 vCPUs (AMD EPYC).", "r²SCAN+rVV10 single point (12 atoms, 20 k-points, spin-polarised): 2.6 min on 4 vCPUs (Intel Xeon).", "r²SCAN+rVV10 single point, 17 runs (spin-polarised): from 32 s (24 atoms, 30 k-points, light settings) to 72 min (24 atoms, 98 k-points) on 16 vCPUs (Intel Xeon), summing to 1.9 h.", "r²SCAN+rVV10 single point (48 atoms, 56 k-points, spin-polarised): 41 min on 32 vCPUs (Intel Xeon).", "r²SCAN+rVV10 relaxation, 5 runs (spin-polarised): from 2.8 min (12 atoms, 196 k-points, 2 steps) to 40 min (48 atoms, 24 k-points, 7 steps) on 16 vCPUs (Intel Xeon), summing to 93 min.", "r²SCAN+rVV10 relaxation, 3 runs (spin-polarised): from 30 min (24 atoms, 98 k-points, 4 steps) to 3.5 h (48 atoms, 56 k-points, 8 steps) on 32 vCPUs (Intel Xeon), summing to 5.6 h.", "r²SCAN+rVV10 single point with band energies, 4 runs (12 atoms, 196 k-points, spin-polarised): from 84 s (bands at 9 k-points) to 2.7 min (bands at 6 k-points) on 16 vCPUs (Intel Xeon), summing to 8.8 min.", "r²SCAN+rVV10 single point with density of states (12 atoms, 45 k-points, 360-point k-mesh for the density of states, spin-polarised): 87 s on 16 vCPUs (Intel Xeon).", "r²SCAN+rVV10+SOC single point with density of states (12 atoms, 45 k-points, 360-point k-mesh for the density of states): 19 min on 16 vCPUs (Intel Xeon).", "r²SCAN+rVV10+SOC single point with band energies (12 atoms, 45 k-points, bands at 14 k-points): 8.9 min on 16 vCPUs (Intel Xeon).", "Together these used 267 vCPU-hours."]}}